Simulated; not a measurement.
{"formula": "C6Te2F12", "space_group": "P2_1/c", "property": "relaxed structure and formation energy", "method": {"name": "r²SCAN+rVV10", "program": "dft", "known_error": "On crystals of molecules or chains in our tests, it missed measured formation enthalpies by 0.07 eV per atom and volumes by 3% on average; but in 131 F-rich crystals, r²SCAN+rVV10, mostly without a U, made every volume smaller than the measured one, by 6% on average. Its competing phases and elements may have used any of our builds. Put on one zero, their energies agreed within 0.13 meV per atom in nine of ten, but about one magnetic run in fifty ended in another state."}, "notes": ["A learned potential took the relaxation's first steps, and DFT finished it. No distortion of lower symmetry was looked for, except any that an order of spins or orbitals brings, so the crystal may be unstable against one.", "The values with spin–orbit coupling rest on a further run, with no atom moved. All the others leave it out.", "The hull is built from a list of measured and predicted phases of these elements, in the same method. Most of those were relaxed by a learned potential and then loosely by DFT, which in a few left the potential's cell as it was.", "The cohesive energy is relative to free atoms, and not to free molecules.", "A label such as C1 counts that element's sites, in the structure's order.", "Our list of phases has no other structure of this formula, so none was compared.", "In a crystal of molecules, the gap in r²SCAN+rVV10 was typically 35 to 45% narrower than by G₀W₀ in our tests."], "structure": {"cell": {"a": 7.345, "b": 6.936, "c": 11.192, "beta": 106.37}, "sites": [["C", "4e", 0.178, 0.092, 0.0623], ["C", "4e", 0.2325, 0.2023, 0.5373], ["C", "4e", 0.3325, 0.5042, 0.6652], ["Te", "4e", 0.0949, 0.5886, 0.396], ["F", "4e", 0.1093, 0.1265, 0.4365], ["F", "4e", 0.2353, 0.0859, 0.6341], ["F", "4e", 0.2826, 0.6808, 0.6924], ["F", "4e", 0.3744, 0.099, 0.2708], ["F", "4e", 0.4055, 0.1931, 0.5194], ["F", "4e", 0.4944, 0.5245, 0.6317]], "relaxed_in": "r²SCAN+rVV10", "before_relaxation": {"source": "a measured one from the Crystallography Open Database", "space_group": "P2_1/c", "cell": {"a": 7.603, "b": 7.256, "c": 11.538, "beta": 105.72}, "sites": [["C", "4e", 0.1699, 0.0866, 0.0623], ["C", "4e", 0.2244, 0.2186, 0.5394], ["C", "4e", 0.3169, 0.5071, 0.6615], ["Te", "4e", 0.095, 0.5808, 0.4004], ["F", "4e", 0.1066, 0.1414, 0.4467], ["F", "4e", 0.2336, 0.1095, 0.6326], ["F", "4e", 0.2705, 0.6741, 0.6858], ["F", "4e", 0.3531, 0.0875, 0.2635], ["F", "4e", 0.3866, 0.2116, 0.5166], ["F", "4e", 0.4737, 0.523, 0.6326]]}}, "values": {"formation_energy_eV_per_atom": -1.32, "energy_above_hull_meV_per_atom": 325, "cohesive_energy_eV_per_atom": 4.42, "band_gap_eV": 2.13, "gap_is_direct": false, "least_direct_gap_eV": 2.15, "density_g_per_cm3": 3.37, "volume_Å3_per_atom": 13.68, "magnetic_order": "none", "formation_energy_with_spin_orbit_eV_per_atom": -1.32, "band_gap_with_spin_orbit_eV": 2.13, "least_direct_gap_with_spin_orbit_eV": 2.16, "dimensions_of_bonding": 0, "is_polar": false, "nearest_neighbours_Å": {"C–F": 1.34, "C–C": 1.52, "C–Te": 2.18}, "neighbours": {"C1": "2 C at 1.52 and 1.53 Å (112° apart) and 2 Te at 2.18 Å", "C2 and C3": "3 F at 1.34 to 1.35 Å and 1 C at 1.52 to 1.53 Å", "Te": "2 C at 2.18 Å (83° apart)", "F1, F2, F3, F4, F5 and F6": "1 C at 1.34 to 1.35 Å"}, "lowest_mixture_of_other_formulas": [{"formula": "TeF4", "space_group": "P2_12_12_1", "share_of_atoms": 0.5, "formation_energy_eV_per_atom": -2.272, "structure_is_from": "the Materials Project"}, {"formula": "CF4", "space_group": "C2/c", "share_of_atoms": 0.25, "formation_energy_eV_per_atom": -2.036, "structure_is_from": "the Materials Project"}, {"formula": "C", "share_of_atoms": 0.25}], "energy_above_that_mixture_meV_per_atom": 325}, "measured": ["Measured at an unlisted temperature: a = 7.603 Å, b = 7.256 Å, c = 11.538 Å and β = 105.72° (Baum et al., Journal of the Chemical Society, Dalton Transactions, 2000; COD 7008969). The relaxed volume is 10.7% smaller. In the measured cell, the relaxed fractional coordinates put every atom within 0.20 Å of its measured place."], "notes_on_the_results": {"notes": ["Its volume ends 11% smaller than in the measured structure from which it began. The calculation leaves out thermal and zero-point expansion.", "The strongest bonds, judged by their lengths, form separate C₆Te₂F₁₂ groups, and the shortest contact between those is F–F at 2.80 Å.", "The formation energy is relative to graphite, trigonal Te and F₂ molecules.", "No moments survive from a start with parallel spins.", "The band gap is indirect, from Γ to the zone-boundary point k = (0.5, 0, 0). The least direct gap lies at the zone-boundary point k = (0.5, 0, 0). Here k is in the reciprocal axes of the conventional cell."]}, "run_times": {"relaxation_and_ground_state": ["The learned potential PET-MAD, first guess at the structure, which DFT may not use (40 atoms): 15 s on 4 vCPUs (Intel Xeon).", "r²SCAN+rVV10 single point, 2 runs (40 atoms): 27 s (18 k-points, spin-polarised) and 33 s (12 k-points) on 4 vCPUs (AMD EPYC).", "r²SCAN+rVV10 relaxation (40 atoms, 18 k-points, 9 steps): 62 s on 4 vCPUs (Intel Xeon 6975P-C).", "r²SCAN+rVV10 relaxation (40 atoms, 72 k-points, 2 steps): 3 s on one H100 GPU.", "r²SCAN+rVV10 single point with band energies, 2 runs (40 atoms, 18 k-points): 3 s (bands at 22 k-points) and 3 s (bands at 68 k-points) on one H100 GPU.", "r²SCAN+rVV10+SOC single point with band energies (40 atoms, 12 k-points, bands at 14 k-points): 23 s on 16 vCPUs (AMD EPYC).", "Together these used 15 vCPU-minutes and 9 s of an H100."]}}